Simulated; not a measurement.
{"formula": "Rb2SnO2S", "space_group": "Cmcm", "property": "spin–orbit splittings at the band edges", "method": {"name": "r²SCAN with spin–orbit coupling", "program": "dft", "known_error": "In our tests on 11 semiconductors with no atom heavier than tellurium, r²SCAN's split-off energies were typically 5% under the measured ones (in Carrier and Wei, arXiv:cond-mat/0403409), while its gaps are usually too narrow, and its spin splittings have had only one test against measurement (Sakano et al., arXiv:1205.3005)."}, "notes": ["The bands, and so the gap, were made self-consistent with spin–orbit coupling, with no atom moved.", "The crystal has an inversion, which with time reversal keeps every level twofold, so no band's spins are split.", "The remaining notes are on the crystal's structure and ground state.", "The gap in r²SCAN is typically 20 to 30% too narrow, by our tests."], "values": {"r²SCAN_gap_without_the_coupling_eV": 2.77, "r²SCAN_gap_with_the_coupling_eV": 2.77, "valence_top_at": "Γ", "conduction_bottom_at": "Γ", "valence_spin_splitting_meV": 0, "valence_spin_splitting_coefficient_α_eV_Å": 0, "conduction_spin_splitting_meV": 0, "conduction_spin_splitting_coefficient_α_eV_Å": 0}, "structure": {"cell": {"a": 10.778, "b": 8.591, "c": 5.841}, "sites": [["Rb", "8g", 0.1762, 0.1664, 0.25], ["Sn", "4c", 0, 0.5665, 0.25], ["O", "8e", 0.3756, 0, 0], ["S", "4c", 0, 0.8427, 0.25]], "relaxed_in": "r²SCAN", "starting_structure": "a calculated one, made by putting other elements into a structure from the Materials Project or the Crystallography Open Database and relaxing it with the learned potential PET-OMat"}, "ground_state": {"method": "r²SCAN", "program": "dft", "energy_above_hull_meV_per_atom": 0, "magnetic_order": "none"}, "notes_on_the_results": {"notes": ["Without the coupling, neither edge is a threefold level that lies clear of the other bands, so no split-off energy is given."]}, "run_times": {"this_property": ["r²SCAN+SOC single point with band energies (12 atoms, 36 k-points, with a search for the band edges over many further k-points): 13 s on 16 vCPUs (AMD EPYC)."]}}